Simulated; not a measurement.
{"material": "amorphous SiO₂/largely crystalline HfO₂ with an oxide layer of Be, at 3.6×10¹⁴ cations/cm²", "family": "thinner and thicker dipole layers between amorphous silica and largely crystalline hafnia", "design": {"dopant": "Be", "codopant": null, "share": 50, "cations": 4}, "added_cations_1e14_per_cm2": {"Be": 3.63}, "method": "Learned potentials made this structure. NEP89 quenched the two films, and PET-MAD relaxed them, and then, with every mass set to 25 u, melted the middle of the stack at 5000 K, held it at 3200 K for 4.5 ps, cooled it to 1400 K in 9 ps and then to 100 K, and relaxed it. r²SCAN at 500 eV (PAW, Γ point, dipole correction) then relaxed it for up to 12 steps, towards 0.12 eV/Å. Atoms tagged 0 stayed where the potentials put them, and those tagged 2 moved as one body. The undoped stacks' and crystalline oxides' values were calculated beforehand in the DFT code, with the same PAW files. A threshold shift is the vacuum step of a blank, which is the same stack with a layer of HfO₂, less this stack's. The blank's layer has as many cations as this one. What HSE06 adds to the blank is taken from a blank with eight. No cell was tested for whether bonds still join the silica to the hafnia.", "check_against_measurements": "At this dose the method failed its check. With La, Al and Y, mean shifts from the blank were 0.165 V off, where predicting no shift gives 0.166, though the three came out in the measured order. From the stack with no layer, which wasn't the check's zero, they were 0.05 V off. The measured values were interpolated or scaled from other doses, and the other elements and quantities are unchecked at this one. No measured shift was compared for Be.", "limits": "There is no silicon channel, gate metal or fixed charge, and the layer was put at the interface by hand. The potentials have no explicit long-range electrostatics. PET-MAD's energies favour large dipoles more than r²SCAN's do, so it probably exaggerates differences between layers. The slab's free faces can set its gap. The melt's height is fixed by an assumed volume for each oxide, which the added thickness mostly repeats.", "note": "This is one small glass. Its step scatters from glass to glass by 0.6 to 1.2 V, depending on the layer, so only the mean of many is a prediction. A state's shares are as the DFT code divides it among the atoms, and another division would give other shares.", "zero_of_the_shifts": "The blank only adds HfO₂ to HfO₂, which should shift nothing, yet its vacuum step lies 0.21 ± 0.05 V from that of the stack with no layer, for an unknown cause. So the zero of these shifts is unsure by about that much, and those from the blank were mostly more negative than the measured ones.", "threshold_shift_of_all_cells_V": {"mean": 0.007, "standard_error": 0.064, "cells": 128, "mean_from_the_stack_with_no_layer": 0.22}, "r2SCAN": {"vacuum_step_hafnia_less_silica_eV": -1.285, "slab_gap_eV": 3.674, "highest_filled_state_shares": {"O": 0.94, "Si": 0.04, "Hf": 0.0, "Be": 0.02}, "lowest_empty_state_shares": {"O": 0.39, "Si": 0.0, "Hf": 0.61, "Be": 0.0}, "threshold_shift_V": 0.362, "largest_force_left_eV_per_angstrom": 0.117, "dopants": {"Be": {"effective_coordination_number": 3.37, "oxygen_bond_angstrom": 1.568, "share_of_its_oxygens_on_Si": 0.36, "share_of_its_oxygens_on_Hf": 0.71}}, "Si_O_Si_bridges": 39, "oxygens_on_one_Si": 18, "O_O_bonds": 0}, "structure_from_the_learned_potentials": {"cell_angstrom": [10.5, 10.5, 28.0], "elements": "O O Si Si Si O O O Si O O Si O O Si O Si O Si Si O O O O O Si O Si O O O O Si O Si Si O O Si O O O O Si O O O O O O Si O O Si O O O O O O Si O Si O Si Si O O O Si Si O O O O O O O Hf O O Hf O Hf O Hf Hf O Hf O Hf Hf O O Hf O O O Hf O O O O O O Hf O O Hf O O Hf O O Hf O Hf O Hf O Hf Hf Hf O Hf O Hf O O O Hf O O O O O O O O O Hf O O Hf Be O O Be Be Be O O", "tags": "11100011100110011011101000011110000000100010011110101111001111101011100022111121112122111221121122212221122111211111211112212211121212112211111211111111", "positions_angstrom": [[5.043, 8.825, 13.298], [0.838, 1.072, 11.413], [1.899, 7.133, 11.305], [5.177, 0.056, 7.224], [10.236, 8.836, 7.61], [8.065, 0.122, 8.923], [7.431, 8.089, 14.07], [0.966, 8.503, 11.412], [10.492, 2.49, 11.236], [1.141, 4.42, 8.004], [4.697, 5.555, 6.044], [3.015, 2.315, 14.392], [9.002, 2.134, 10.587], [2.021, 5.082, 5.639], [1.091, 3.98, 6.437], [3.492, 7.64, 11.41], [6.081, 8.88, 14.572], [6.965, 6.523, 7.187], [8.205, 0.719, 10.424], [4.705, 4.037, 9.582], [1.458, 6.553, 9.82], [5.476, 10.496, 8.787], [7.867, 6.674, 9.537], [4.266, 1.364, 6.825], [8.49, 2.088, 7.195], [3.159, 6.142, 6.169], [2.283, 10.496, 5.854], [5.228, 0.904, 10.11], [1.871, 7.323, 16.724], [1.104, 3.2, 10.305], [5.391, 4.472, 10.951], [9.384, 10.019, 6.814], [2.674, 8.983, 6.367], [4.204, 9.258, 6.945], [2.622, 1.268, 6.837], [8.585, 3.684, 6.851], [8.774, 4.814, 8.031], [2.877, 6.382, 7.757], [10.006, 8.898, 10.802], [6.706, 0.15, 6.618], [2.934, 7.616, 5.486], [1.292, 8.655, 7.199], [2.779, 8.321, 18.782], [8.154, 0.487, 7.345], [1.854, 2.555, 6.259], [3.758, 10.071, 15.722], [3.19, 4.526, 9.566], [10.292, 7.023, 15.112], [3.915, 0.518, 10.944], [9.471, 7.399, 7.417], [2.156, 10.214, 15.3], [7.084, 4.106, 6.26], [9.076, 7.687, 11.425], [1.392, 7.255, 15.131], [6.651, 0.996, 10.905], [6.236, 7.721, 11.242], [10.009, 3.853, 6.004], [5.543, 4.683, 8.407], [2.337, 6.096, 14.652], [9.047, 10.142, 11.287], [7.682, 6.98, 11.086], [1.758, 8.789, 14.609], [4.899, 7.628, 12.209], [2.164, 1.002, 8.397], [6.028, 4.984, 12.301], [2.068, 5.464, 8.82], [1.976, 1.028, 14.385], [4.655, 2.406, 9.578], [10.112, 3.447, 12.484], [8.352, 6.4, 8.05], [6.032, 5.204, 6.934], [10.206, 9.215, 9.191], [9.371, 3.363, 20.87], [1.866, 10.223, 20.251], [9.811, 1.689, 18.989], [9.417, 0.03, 17.074], [1.662, 5.912, 12.271], [8.155, 4.858, 14.976], [3.308, 8.624, 20.7], [1.029, 3.547, 17.059], [7.788, 4.134, 18.827], [8.067, 1.025, 16.068], [9.95, 8.707, 22.514], [5.94, 3.722, 19.799], [1.896, 1.628, 22.176], [3.077, 1.587, 20.513], [8.354, 6.922, 15.341], [4.957, 5.586, 19.87], [8.492, 3.531, 13.532], [4.125, 3.405, 20.666], [8.683, 1.444, 20.665], [0.572, 0.093, 18.496], [8.522, 1.785, 14.241], [6.807, 4.779, 21.41], [5.968, 0.02, 19.588], [1.545, 10.297, 16.785], [9.762, 7.057, 20.629], [7.209, 7.77, 22.441], [5.933, 6.643, 21.489], [7.263, 6.07, 16.963], [9.876, 10.198, 20.375], [1.501, 3.579, 20.376], [1.977, 8.675, 22.33], [6.724, 1.97, 20.243], [5.452, 7.983, 15.757], [0.623, 6.95, 22.09], [1.72, 6.839, 20.391], [1.966, 1.675, 18.763], [7.065, 4.121, 16.82], [2.843, 5.126, 18.544], [1.889, 5.054, 22.399], [5.041, 0.971, 16.645], [5.216, 4.112, 17.828], [7.544, 5.589, 12.012], [6.612, 7.705, 18.086], [5.101, 6.136, 12.943], [8.716, 5.267, 20.631], [8.112, 8.301, 16.755], [2.797, 3.193, 17.773], [6.406, 3.658, 13.187], [0.968, 6.997, 18.514], [3.02, 5.2, 20.69], [0.508, 3.412, 22.07], [3.453, 2.406, 16.056], [8.379, 8.566, 21.036], [9.892, 1.446, 22.358], [3.763, 8.312, 16.966], [10.14, 5.424, 18.79], [6.807, 1.028, 17.669], [7.376, 10.36, 21.034], [2.332, 1.583, 10.237], [9.912, 5.237, 22.411], [4.782, 6.822, 17.729], [5.393, 8.415, 20.252], [7.409, 6.821, 19.894], [10.356, 8.577, 18.343], [3.938, 6.79, 21.751], [4.304, 0.047, 20.938], [5.194, 9.535, 17.866], [8.726, 2.925, 16.734], [9.97, 3.5, 18.202], [4.453, 1.585, 18.562], [2.44, 3.616, 13.725], [0.684, 10.296, 21.964], [8.904, 9.167, 17.766], [6.218, 2.569, 15.641], [4.453, 1.869, 13.823], [4.425, 5.505, 18.36], [5.682, 2.619, 14.157], [2.158, 5.128, 13.482], [6.462, 10.372, 15.208], [7.736, 9.208, 18.963]]}, "structure_after_r2SCAN": {"cell_angstrom": [10.5, 10.5, 28.0], "elements": "O O Si Si Si O O O Si O O Si O O Si O Si O Si Si O O O O O Si O Si O O O O Si O Si Si O O Si O O O O Si O O O O O O Si O O Si O O O O O O Si O Si O Si Si O O O Si Si O O O O O O O Hf O O Hf O Hf O Hf Hf O Hf O Hf Hf O O Hf O O O Hf O O O O O O Hf O O Hf O O Hf O O Hf O Hf O Hf O Hf Hf Hf O Hf O Hf O O O Hf O O O O O O O O O Hf O O Hf Be O O Be Be Be O O", "tags": "11100011100110011011101000011110000000100010011110101111001111101011100022111121112122111221121122212221122111211111211112212211121212112211111211111111", "positions_angstrom": [[4.99, 8.948, 13.308], [0.783, 1.031, 11.453], [1.889, 7.169, 11.312], [5.177, 0.056, 7.224], [10.236, 8.836, 7.61], [8.065, 0.122, 8.923], [7.303, 8.314, 14.285], [0.971, 8.549, 11.399], [10.472, 2.477, 11.265], [1.141, 4.42, 8.004], [4.697, 5.555, 6.044], [2.809, 2.724, 14.619], [9.065, 2.132, 10.462], [2.021, 5.082, 5.639], [1.091, 3.98, 6.437], [3.488, 7.667, 11.431], [5.912, 9.097, 14.667], [6.965, 6.523, 7.187], [8.217, 0.75, 10.4], [4.711, 4.06, 9.605], [1.468, 6.552, 9.834], [5.476, 10.496, 8.787], [7.857, 6.691, 9.538], [4.266, 1.364, 6.825], [8.49, 2.088, 7.195], [3.159, 6.142, 6.169], [2.283, 10.496, 5.854], [5.244, 0.935, 10.098], [1.669, 7.681, 16.848], [1.175, 3.175, 10.427], [5.382, 4.513, 10.989], [9.384, 10.019, 6.814], [2.674, 8.983, 6.367], [4.204, 9.258, 6.945], [2.622, 1.268, 6.837], [8.585, 3.684, 6.851], [8.774, 4.814, 8.031], [2.877, 6.382, 7.757], [10.001, 8.933, 10.807], [6.706, 0.15, 6.618], [2.934, 7.616, 5.486], [1.292, 8.655, 7.199], [2.598, 8.597, 18.954], [8.154, 0.487, 7.345], [1.854, 2.555, 6.259], [3.449, 10.354, 15.938], [3.202, 4.557, 9.572], [10.111, 7.242, 15.285], [3.947, 0.532, 10.953], [9.471, 7.399, 7.417], [1.862, 10.635, 15.501], [7.084, 4.106, 6.26], [9.076, 7.716, 11.43], [1.159, 7.704, 15.256], [6.67, 1.042, 10.886], [6.238, 7.785, 11.285], [10.009, 3.853, 6.004], [5.543, 4.683, 8.407], [2.237, 6.762, 14.606], [9.022, 10.162, 11.286], [7.674, 7.027, 11.085], [1.3, 9.28, 14.81], [4.888, 7.715, 12.246], [2.164, 1.002, 8.397], [6.01, 5.064, 12.331], [2.068, 5.464, 8.82], [1.785, 1.436, 14.551], [4.693, 2.434, 9.586], [9.977, 3.383, 12.513], [8.352, 6.4, 8.05], [6.032, 5.204, 6.934], [10.206, 9.215, 9.191], [9.14, 3.664, 21.068], [1.634, 10.525, 20.449], [9.603, 2.01, 19.205], [9.143, 0.281, 17.333], [1.602, 5.984, 12.309], [8.047, 5.06, 15.134], [3.076, 8.925, 20.898], [0.856, 3.875, 17.249], [7.556, 4.44, 19.024], [7.854, 1.261, 16.26], [9.718, 9.009, 22.713], [5.727, 4.026, 20.013], [1.664, 1.93, 22.374], [2.845, 1.889, 20.711], [8.177, 7.111, 15.539], [4.729, 5.892, 20.062], [8.456, 3.722, 13.684], [3.894, 3.707, 20.864], [8.451, 1.746, 20.863], [0.338, 0.417, 18.706], [8.392, 2.022, 14.472], [6.575, 5.081, 21.608], [5.735, 0.291, 19.783], [1.223, 10.837, 16.953], [9.531, 7.359, 20.827], [6.977, 8.072, 22.639], [5.702, 6.945, 21.688], [6.981, 6.279, 17.079], [9.645, 10.5, 20.573], [1.269, 3.881, 20.574], [1.745, 8.977, 22.528], [6.485, 2.26, 20.417], [5.181, 8.25, 15.823], [0.391, 7.251, 22.288], [1.488, 7.141, 20.589], [1.744, 2.02, 18.977], [6.846, 4.333, 17.003], [2.625, 5.448, 18.73], [1.657, 5.356, 22.597], [4.818, 1.202, 16.851], [4.971, 4.354, 18.045], [7.53, 5.651, 12.033], [6.437, 7.939, 18.29], [5.102, 6.226, 12.99], [8.484, 5.569, 20.829], [7.986, 8.451, 17.014], [2.618, 3.49, 17.964], [6.382, 3.789, 13.296], [0.814, 7.29, 18.67], [2.788, 5.502, 20.889], [0.276, 3.713, 22.268], [3.295, 2.664, 16.268], [8.147, 8.868, 21.234], [9.66, 1.748, 22.556], [3.603, 8.55, 17.106], [9.936, 5.741, 18.962], [6.58, 1.312, 17.842], [7.144, 10.662, 21.232], [2.298, 1.489, 10.284], [9.681, 5.539, 22.609], [4.611, 7.07, 17.888], [5.161, 8.717, 20.451], [7.171, 7.106, 20.09], [10.201, 8.874, 18.566], [3.706, 7.092, 21.949], [4.072, 0.349, 21.136], [5.029, 9.768, 18.013], [8.523, 3.168, 16.966], [9.796, 3.808, 18.39], [4.219, 1.782, 18.759], [2.183, 4.103, 14.216], [0.452, 10.598, 22.162], [8.718, 9.403, 18.001], [6.007, 2.8, 15.796], [4.194, 2.364, 13.89], [4.214, 5.783, 18.561], [5.522, 2.886, 14.292], [2.044, 5.54, 13.683], [6.244, 10.596, 15.341], [7.523, 9.476, 19.166]]}, "run_times": ["melt and quench of 2 cells with the learned potential PET-MAD, 64 runs (152 atoms): 2,042 to 4,110 s each on 4 vCPUs (AMD EPYC, Intel Xeon).", "r²SCAN relaxation, 128 runs (152 atoms): 95 to 919 s each on 16 vCPUs (AMD EPYC, Intel Xeon).", "HSE06 single point, 4 runs (152 atoms): 384 to 696 s each on 16 vCPUs (AMD EPYC, Intel Xeon)."]}